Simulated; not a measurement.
{"formula": "TlLaGeSe4", "space_group": "Pbca", "property": "self-trapping of a carrier as a small polaron", "of": {"carrier": "hole"}, "method": {"name": "r²SCAN+rVV10 supercell at one k-point, searched from several distortions in PBEsol, with the carrier's self-interaction avoided by taking its energy from an orbital of the distorted, neutral cell and its forces from a run with a twentieth of it, and corrected for the cell's size", "program": "VASP 6.6.1, with our DFT code for the permittivities, and pydefect 0.10.1 for the correction", "known_error": "In 34 cases in oxides and halides, of which only three were free holes, it agreed with measurement on whether a carrier traps itself."}, "notes": ["A starting distortion around a single atom was calculated for Se and Tl, and for no other element. A lower state may have been missed, since the starting structures covered three of the four sites of Se.", "The values leave out spin–orbit coupling.", "The remaining notes are on the crystal's structure and ground state.", "The gap in r²SCAN+rVV10 is typically 20 to 30% too narrow, by our tests.", "With spin–orbit coupling a gap in r²SCAN+rVV10 is usually too narrow, so it needn't be nearer the real one than the gap without."], "caution": "The crystal's structure or ground state is in some doubt; see the notes after the results.", "structure": {"cell": {"a": 7.132, "b": 19.116, "c": 11.54}, "sites": [["Tl", "8c", 0.1695, 0.1969, 0.2476], ["La", "8c", 0.2277, 0.0664, 0.8935], ["Ge", "8c", 0.2158, 0.1134, 0.5564], ["Se", "8c", 0.0331, 0.685, 0.0015], ["Se", "8c", 0.0726, 0.5844, 0.4069], ["Se", "8c", 0.0932, 0.6605, 0.7031], ["Se", "8c", 0.1232, 0.0047, 0.6411]], "relaxed_in": "r²SCAN+rVV10", "starting_structure": "a measured one from the Crystallography Open Database"}, "values": {"trapping_energy_eV": 0.0}, "ground_state": {"method": "r²SCAN+rVV10", "program": "our DFT code", "energy_above_hull_meV_per_atom": 0, "magnetic_order": "none"}, "notes_on_the_results": {"notes": ["The supercell has 112 atoms, and its images lie 13.6 Å apart. In that cell, at one mean-value k-point, away from Γ, VASP relaxed six starting distortions with PBEsol, and then with r²SCAN+rVV10 the two lowest that stayed localised and the likeliest that didn't. In r²SCAN+rVV10, at that k-point, the undistorted cell's highest filled orbital is 74% on Se and 18% on Tl, counting only what lies within spheres about the atoms. The hole's level is the energy of the highest filled orbital of the distorted, neutral cell.", "A localised hole is only metastable, and costs 0.07 eV more than a free one at the valence-band top. So the trapping energy is given as 0, though that cost is within this method's error. Its level lies 0.25 eV above that edge, and the distortion costs 0.32 eV.", "The carrier is shared by two Se, which close from 3.50 to 3.26 Å and hold 32% and 17% of its orbital.", "These energies already include pydefect's correction for the cell's small size, mostly for the ions' polarisation beyond it. It lowers the hole's energy by 0.09 eV and deepens its level by 0.18 eV, but those parts depend on the supercell, and only the totals belong to the crystal. The correction uses a high-frequency permittivity of 7.0 to 8.0 by axis, and a static permittivity taken as 14.4 to 19.1 by axis. In our DFT code's perturbation theory with r²SCAN a polar vibration is too near zero in frequency to fix the permittivity, and that vibration is taken as real and very soft.", "The remaining notes are on the crystal's structure and ground state.", "The ground state's band edges weren't searched for again with spin–orbit coupling, so its gap with that may be too wide."]}, "run_times": {"this_property": ["Our DFT code, r²SCAN single point (56 atoms, 6 k-points): 1.7 min on 4 vCPUs (Intel Xeon).", "Our DFT code, r²SCAN single point (56 atoms, 30 k-points): 59 s on 16 vCPUs (Intel Xeon).", "Our DFT code, r²SCAN single point with band energies, 4 runs (56 atoms, 6 k-points): from 33 s (bands at 23 k-points) to 1.8 min (bands at 42 k-points) on 16 vCPUs, summing to 3.9 min.", "Our DFT code, r²SCAN DFPT Γ-point phonons, permittivity and Born charges with their ground state (56 atoms, 12 k-points, further k-points of its own for the field's response): 16 min on 16 vCPUs (Intel Xeon).", "pydefect, finite-size charge corrections, 8 runs: 3 to 8 s each on 4 vCPUs (AMD EPYC), summing to 53 s."]}}